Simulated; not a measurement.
{"formula": "LiTlZrF6", "space_group": "P-31c", "property": "refractive index and optical absorption", "method": {"name": "r²SCAN by independent particles, moved to HSE06's gap, without excitons, local fields, phonons or spin–orbit coupling", "program": "dft", "known_error": "In our tests on 54 crystals with direct gaps over 1.2 eV, it missed the refractive index measured below the gap by 3% on average, while Abbe numbers were about a quarter too high, and absorption near the edge was often only half the measured."}, "notes": ["If p, d or f levels of Tl form a band edge, spin–orbit coupling mixes them, which can brighten a weak or forbidden transition, though not one that parity forbids.", "The onsets share the error of HSE06's gap. In our tests on ten halides of Tl or Pb, HSE06 without spin–orbit coupling missed the measured gap by 0.3 eV on average, either way.", "In our tests on five halides of Tl or Pb, HSE06's gap with the coupling was 0.4 to 1.0 eV narrower than the measured one.", "The remaining notes are on the crystal's structure and ground state.", "The gap of a halide in r²SCAN is typically 25 to 35% too narrow, by our tests.", "With spin–orbit coupling a gap in r²SCAN is usually too narrow, so it needn't be nearer the real one than the gap without."], "caution": "Some of these results are doubtful; see the notes after them.", "values": {"refractive_index_at_long_wavelengths": 1.55, "electronic_permittivity": 2.42, "refractive_index_at_589_nm": 1.57, "birefringence_at_long_wavelengths": 0.001, "birefringence_at_589_nm": 0.001, "abbe_number": 46, "onset_of_direct_absorption_at_1_per_μm_eV": 6.85, "onset_above_band_gap_eV": 0.15, "onset_of_direct_absorption_at_10_per_μm_eV": 6.87, "direct_absorption_at_589_nm_per_μm": 0, "efficiency_of_an_ideal_solar_cell_0.5_μm_thick_by_direct_absorption_percent": 0.0}, "structure": {"cell": {"a": 5.414, "c": 12.08}, "sites": [["Li", "2c", "1/3", "2/3", 0.25], ["Tl", "2b", 0, 0, 0], ["Zr", "2d", "2/3", "1/3", 0.25], ["F", "12i", 0.0032, 0.3847, 0.6567]], "relaxed_in": "r²SCAN", "starting_structure": "a calculated one from the Alexandria database"}, "ground_state": {"method": "r²SCAN", "program": "dft", "energy_above_hull_meV_per_atom": 44, "magnetic_order": "none"}, "notes_on_the_results": {"notes": ["Every transition is moved up by 0.77 eV, which makes the least direct gap 6.85 eV, as in HSE06. The band gap in HSE06 is 6.70 eV, and without phonons nothing is absorbed between the two.", "The transition across r²SCAN's least direct gap, at Γ, is weak: its Kane energy 2|p|²/m is 0.16 eV, as a mean over polarisations (0.00 across c and 0.47 along c). That is summed over the 2 transitions within about 0.03 eV of the lowest. The first transition at that point whose mean Kane energy is 1 eV or more lies 0.31 eV higher. But absorption is strong just above that gap, so the transition across the least direct gap doesn't describe the edge.", "The polarisations' onsets lie close together: their spread, from where one reaches 1 per μm to where all do, is 0.01 eV.", "Up to 14 eV, the mean ε₂, smoothed by 0.1 eV, has peaks of 2.5 at 7.2 eV, 4.3 at 9.1 eV, 1.8 at 10.6 eV and 3.2 at 12.8 eV.", "Spin–orbit coupling, which is left out, narrows the least direct gap by 0.28 eV, and may move the onsets by as much."]}, "run_times": {"this_property": ["HSE06 single point with band energies (18 atoms, 32 k-points, bands at 2 k-points): 35 s on 16 vCPUs (Intel Xeon).", "r²SCAN single point with independent-particle optics (18 atoms, 75 k-points, 147 bands, k·p interpolation between the k-points): 48 s on 4 vCPUs (Intel Xeon).", "r²SCAN single point with independent-particle optics (18 atoms, 75 k-points, 1 k-point for the optics, 52 empty bands): 15 s on 4 vCPUs (Intel Xeon).", "Together these used 14 vCPU-minutes."]}}